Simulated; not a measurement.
{"material": "AlN with Yb on 8.33% of the cation sites, stress-free", "series": ["AlN with 4 X on cation sites, in a cell of 48 formula units, stress-free: the element X changes", "AlN with n Yb on cation sites, in a cell of 48 formula units, stress-free: the number n changes"], "method": "Plane-wave PAW DFT in our DFT code, with static nuclei, in a neutral periodic cell of 48 formula units, Al44Yb4N48. Structures were searched with the learned potential PET-MAD, which also proposed the steps, and relaxed on r²SCAN+rVV10's forces at the k-point (¼, ¼, ¼). Values in r²SCAN, PBEsol and LDA are each relaxed again in that functional, on its own lattice, and HSE06's are single points on the r²SCAN+rVV10 structures. Energies, gaps and charges are taken on four k-points that include Γ, after a search for lower electronic states, which also tries spin in the main method, and in the others if the gap is narrow. A gap is between the last filled and the first empty level there, a defect's included. The smooth cutoff is centred at 570 eV, or 510 eV in HSE06. The cell's size and c/a are free, and it keeps its hexagonal or cubic shape. The cations are in one fixed quasi-random arrangement. The 4f shell of Yb is held in the core. Coordinations are Hoppe's effective ones, with their weighted bond lengths. The layered structure is the wurtzite's own cell, relaxed with each column's mean buckling held at zero, so it needn't be a minimum. Rock salt and zinc blende have a quasi-random arrangement of their own. Two cells' levels are lined up by the mean electrostatic potential at their N atoms. There is no vibrational, surface or interface energy.", "known_errors": ["The checks against measurements give mean differences, for r²SCAN+rVV10 unless another method is named. Our marks were set beforehand. A value's is in brackets, and changes between compositions or stresses have to be within 50% of their size, with 80% going the right way.", "The lattice constant a, against AlScN and GaScN films: 0.8% off on 13 values (mark 1%); the changes are 31% off; 9 of 9 go the right way. This met our marks.", "The ratio c/a, against AlScN, AlBN, GaScN and ZnMgO films: 0.9% off on 20 values (mark 1.5%); the changes are 33% off; 12 of 12 go the right way. This met our marks.", "The HSE06 gap, against AlScN, AlBN, AlYN and ZnMgO films: 12% off on 13 values (mark 10%); the changes are 39% off; 7 of 8 go the right way. This missed our marks.", "The dopant's share past which rock salt is lower than wurtzite, against where it first appears in films: 33% off on 4 values (mark 25%). This missed our marks. It's 49% against 35 to 40% in AlScN, 37% against 58% in ZnMgO, and 19% against 30% in AlCrN.", "Other dopants weren't checked, nor the effects of vacancies or strain.", "VASP's r²SCAN+rVV10 differs by 1% on 7 energies (of 339 meV per formula unit on average).", "In undoped crystals, on 33 energies (of 350 meV per formula unit on average), the differences from the RPA are 3% for r²SCAN+rVV10, 5% for r²SCAN, 9% for PBEsol, 6% for LDA and 4% for HSE06.", "A doped cell's stress-free phases are searched twice, the second time harder. So a lower form may remain.", "Another quasi-random arrangement of the dopants changed 36 energies between phases by 5% on average, and 27 meV per formula unit at most."], "energy_over_the_wurtzite_phase_meV_per_formula_unit": {"layered hexagonal (held flat)": {"r²SCAN+rVV10": 205.9, "r²SCAN": 215.9, "PBEsol": 168.6, "LDA": 165.2, "HSE06": 204.9, "methods_agree_on_the_sign": "yes"}, "rock salt": {"r²SCAN+rVV10": 314.7, "r²SCAN": 357.6, "PBEsol": 221.1, "LDA": 208.3, "HSE06": 313.1, "methods_agree_on_the_sign": "yes"}, "zinc blende": {"r²SCAN+rVV10": 60.5, "r²SCAN": 60.6, "PBEsol": 56.0, "LDA": 56.9, "HSE06": 65.2, "methods_agree_on_the_sign": "yes"}}, "lowest_of_these": {"r²SCAN+rVV10": "wurtzite", "r²SCAN": "wurtzite", "PBEsol": "wurtzite", "LDA": "wurtzite", "HSE06": "wurtzite"}, "changes": {"from": "AlN, stress-free", "the layered hexagonal (held flat) phase's energy over the wurtzite phase's, in meV per formula unit": {"r²SCAN+rVV10": -11.5, "r²SCAN": -11.5, "PBEsol": -16.1, "LDA": -16.0, "HSE06": -11.0, "methods_agree_on_the_sign": "yes"}, "the rock salt phase's energy over the wurtzite phase's, in meV per formula unit": {"r²SCAN+rVV10": 13.8, "r²SCAN": 15.4, "PBEsol": 12.4, "LDA": 14.3, "HSE06": 22.7, "methods_agree_on_the_sign": "yes"}, "the zinc blende phase's energy over the wurtzite phase's, in meV per formula unit": {"r²SCAN+rVV10": 12.6, "r²SCAN": 12.3, "PBEsol": 11.5, "LDA": 11.8, "HSE06": 12.9, "methods_agree_on_the_sign": "yes"}, "the wurtzite phase's gap, in eV": {"r²SCAN+rVV10": -0.53, "r²SCAN": -0.52, "PBEsol": -0.46, "LDA": -0.51, "HSE06": -0.5, "methods_agree_on_the_sign": "yes"}, "the wurtzite phase's last filled and first empty levels, in eV": {"HSE06": [0.11, -0.39]}}, "phases": {"wurtzite": {"search": "PET-MAD relaxed 51 starts, of which 51 kept this phase, and r²SCAN+rVV10 refined 2.", "r²SCAN+rVV10": {"a_A": 3.16, "c_A": 5.011, "c_over_a": 1.586, "mean_u": 0.3843, "least_and_most_buckling_of_a_column_A": [0.43, 0.64], "volume_per_cation_site_A3": 21.66, "by_element": {"Al": {"coordination": 4.0, "bond_A": 1.898, "bader_charge_e": 2.5}, "Yb": {"coordination": 4.0, "bond_A": 2.154, "bader_charge_e": 1.92}, "N": {"coordination": 3.9, "bond_A": 1.906, "bader_charge_e": -2.45}}}, "r²SCAN": {"a_A": 3.163, "c_A": 5.019}, "PBEsol": {"a_A": 3.168, "c_A": 5.018}, "LDA": {"a_A": 3.143, "c_A": 4.977}, "gap_eV": {"r²SCAN+rVV10": 4.36, "r²SCAN": 4.38, "PBEsol": 3.65, "LDA": 3.91, "HSE06": 5.13}}, "layered hexagonal (held flat)": {"r²SCAN+rVV10": {"a_A": 3.343, "c_A": 4.221, "c_over_a": 1.263, "mean_u": 0.5, "least_and_most_buckling_of_a_column_A": [0.0, 0.0], "volume_per_cation_site_A3": 20.42, "by_element": {"Al": {"coordination": 4.6, "bond_A": 1.954, "bader_charge_e": 2.52}, "Yb": {"coordination": 4.9, "bond_A": 2.173, "bader_charge_e": 1.9}, "N": {"coordination": 4.5, "bond_A": 1.964, "bader_charge_e": -2.47}}}, "r²SCAN": {"a_A": 3.346, "c_A": 4.228}, "PBEsol": {"a_A": 3.354, "c_A": 4.221}, "LDA": {"a_A": 3.328, "c_A": 4.181}, "gap_eV": {"r²SCAN+rVV10": 3.48, "r²SCAN": 3.5, "PBEsol": 2.87, "LDA": 3.06, "HSE06": 4.19}, "last_filled_and_first_empty_levels'_shifts_from_the_wurtzite_phase_eV": {"HSE06": [1.14, 0.21]}}, "rock salt": {"search": "PET-MAD relaxed 51 starts, of which 51 kept this phase, and r²SCAN+rVV10 refined 2.", "r²SCAN+rVV10": {"a_A": 4.119, "volume_per_cation_site_A3": 17.47, "by_element": {"Al": {"coordination": 5.9, "bond_A": 2.038, "bader_charge_e": 2.54}, "Yb": {"coordination": 6.0, "bond_A": 2.208, "bader_charge_e": 1.92}, "N": {"coordination": 5.8, "bond_A": 2.047, "bader_charge_e": -2.48}}}, "r²SCAN": {"a_A": 4.124}, "PBEsol": {"a_A": 4.127}, "LDA": {"a_A": 4.093}, "gap_eV": {"r²SCAN+rVV10": 3.58, "r²SCAN": 3.61, "PBEsol": 2.97, "LDA": 2.93, "HSE06": 4.3}, "last_filled_and_first_empty_levels'_shifts_from_the_wurtzite_phase_eV": {"HSE06": [0.86, 0.03]}}, "zinc blende": {"search": "PET-MAD relaxed 51 starts, of which 51 kept this phase, and r²SCAN+rVV10 refined 2.", "r²SCAN+rVV10": {"a_A": 4.429, "volume_per_cation_site_A3": 21.73, "by_element": {"Al": {"coordination": 4.0, "bond_A": 1.899, "bader_charge_e": 2.49}, "Yb": {"coordination": 4.0, "bond_A": 2.149, "bader_charge_e": 1.89}, "N": {"coordination": 3.9, "bond_A": 1.907, "bader_charge_e": -2.44}}}, "r²SCAN": {"a_A": 4.435}, "PBEsol": {"a_A": 4.439}, "LDA": {"a_A": 4.403}, "gap_eV": {"r²SCAN+rVV10": 3.62, "r²SCAN": 3.66, "PBEsol": 2.99, "LDA": 3.02, "HSE06": 4.31}, "last_filled_and_first_empty_levels'_shifts_from_the_wurtzite_phase_eV": {"HSE06": [-0.13, -0.95]}}}, "r²SCAN+rVV10_structure_of_the_wurtzite_phase": {"cell_A": [[9.479, 0.0, 0.0], [0.0, 10.945, 0.0], [0.0, 0.0, 10.023]], "fractional_positions": {"Al": "0.9989 0.0023 0.0002; 0.1650 0.2504 0.9991; 0.0014 0.1667 0.2507; 0.1575 0.4147 0.2466; 0.9938 0.9993 0.5008; 0.1599 0.2519 0.5002; 0.9997 0.1671 0.7496; 0.1619 0.4184 0.7544; 0.9982 0.5008 0.9999; 0.1643 0.7495 0.0005; 0.0031 0.6675 0.2504; 0.1590 0.9157 0.2455; 0.9932 0.4980 0.5015; 0.1588 0.7539 0.5006; 0.0008 0.6657 0.7499; 0.1625 0.9164 0.7566; 0.3322 0.0003 0.0027; 0.5007 0.2467 0.0058; 0.3298 0.1723 0.2469; 0.5070 0.4078 0.2491; 0.5066 0.2445 0.4954; 0.3310 0.1610 0.7544; 0.3313 0.5017 0.0095; 0.4957 0.7528 0.9949; 0.3287 0.6786 0.2480; 0.5021 0.9199 0.2452; 0.5059 0.7538 0.5067; 0.3272 0.6713 0.7530; 0.5009 0.9173 0.7556; 0.6688 0.0004 0.9995; 0.8342 0.2489 0.0001; 0.6702 0.1634 0.2498; 0.8366 0.4104 0.2510; 0.6744 0.9970 0.4999; 0.8335 0.2484 0.4996; 0.6687 0.1595 0.7491; 0.8388 0.4155 0.7516; 0.6696 0.4955 0.0020; 0.8395 0.7535 0.9969; 0.8388 0.9208 0.2498; 0.6782 0.4989 0.5043; 0.8356 0.7506 0.5058; 0.6720 0.6699 0.7523; 0.8359 0.9174 0.7511", "Yb": "0.3327 0.9994 0.4913; 0.4994 0.4123 0.7476; 0.3296 0.5033 0.4802; 0.6666 0.6689 0.2444", "N": "0.0000 0.0051 0.1886; 0.1638 0.2511 0.1873; 0.9984 0.1636 0.4423; 0.1399 0.4080 0.4322; 0.0002 0.0016 0.6922; 0.1674 0.2508 0.6933; 0.0000 0.1673 0.9394; 0.1661 0.4176 0.9463; 0.9962 0.5019 0.1890; 0.1632 0.7502 0.1884; 0.9979 0.6632 0.4428; 0.1418 0.9103 0.4322; 0.9998 0.4994 0.6923; 0.1628 0.7539 0.6921; 0.0009 0.6655 0.9390; 0.1645 0.9166 0.9469; 0.3300 0.0030 0.1992; 0.5017 0.2432 0.1935; 0.3305 0.1898 0.4332; 0.5250 0.4076 0.4426; 0.3299 0.9951 0.7090; 0.4993 0.2240 0.6828; 0.3328 0.1674 0.9452; 0.4970 0.4155 0.9632; 0.3333 0.5020 0.2079; 0.4808 0.7622 0.1791; 0.3335 0.6964 0.4361; 0.5244 0.9092 0.4324; 0.3136 0.5107 0.6958; 0.4995 0.7505 0.6987; 0.3305 0.6665 0.9434; 0.5010 0.9198 0.9440; 0.6703 0.9995 0.1884; 0.8360 0.2463 0.1910; 0.6717 0.1610 0.4396; 0.8345 0.4132 0.4409; 0.6692 0.9949 0.6915; 0.8322 0.2490 0.6911; 0.6669 0.1669 0.9406; 0.8350 0.4144 0.9408; 0.6713 0.4804 0.1874; 0.8545 0.7617 0.1839; 0.6690 0.6652 0.4609; 0.8347 0.9140 0.4412; 0.6869 0.5082 0.6921; 0.8376 0.7530 0.6959; 0.6679 0.6667 0.9489; 0.8344 0.9190 0.9397"}}, "run_times": ["one phase's search with PET-MAD, and its r²SCAN+rVV10 relaxations in our DFT code (96 atoms): 148 s on 4 vCPUs (AMD EPYC).", "one phase's search with PET-MAD, and its r²SCAN+rVV10 relaxations in our DFT code, 5 runs (96 atoms): 98 to 260 s each on 8 vCPUs (AMD EPYC, Intel Xeon).", "one route's r²SCAN+rVV10 relaxations and elastic bands in our DFT code, with starts and steps from PET-MAD (96 atoms): 2,080 s on 8 vCPUs (Intel Xeon).", "r²SCAN+rVV10 single points in our DFT code, with a search for lower electronic states and Bader charges (96 atoms): 1,314 s on 8 vCPUs (Intel Xeon).", "the phases, bands and saddle relaxed again in r²SCAN, in our DFT code, with steps from PET-MAD (96 atoms): 497 s on 8 vCPUs (Intel Xeon).", "r²SCAN single points in our DFT code, with a search for lower electronic states (96 atoms): 214 s on 8 vCPUs (AMD EPYC).", "the phases, bands and saddle relaxed again in PBEsol, in our DFT code, with steps from PET-MAD (96 atoms): 460 s on 8 vCPUs (Intel Xeon).", "PBEsol single points in our DFT code, with a search for lower electronic states (96 atoms): 130 s on 8 vCPUs (Intel Xeon).", "the phases, bands and saddle relaxed again in LDA, in our DFT code, with steps from PET-MAD (96 atoms): 213 s on 8 vCPUs (AMD EPYC).", "LDA single points in our DFT code, with a search for lower electronic states (96 atoms): 160 s on 8 vCPUs (Intel Xeon).", "HSE06 single points in our DFT code, with a search for lower electronic states (96 atoms): 605 s on 16 vCPUs (AMD EPYC)."]}